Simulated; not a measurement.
{"title": "Co-reactant's ligand exchange, on α-cristobalite SiO₂(101) with 4.9 single silanols per nm²: first Ni(iPr-amd)₂ binds at O–H and loses iPr-amd as HiPr-amd; and in this step N₂H₄ replaces the grafted group's iPr-amd with NHNH₂, releasing HiPr-amd", "sort": "co-reactant's ligand exchange", "process": "Steps of this sort occur in a co-reactant's half-cycle of atomic layer deposition. These molecules and this surface are one of many combinations that were calculated for comparison, and need not be a working process.", "equation": "O–Ni(iPr-amd)* + N₂H₄ → O–Ni(NHNH₂)* + HiPr-amd", "notation": "A star marks what is bound to the surface. The atoms before a grafted atom count the surface's hydrogens that its ligands have taken, and it may be bonded to more. iPr-amd is N,N'-diisopropylacetamidinato.", "surface": "α-cristobalite SiO₂(101) with 4.9 single silanols per nm², carrying the product of O–H* + Ni(iPr-amd)₂ → O–Ni(iPr-amd)* + HiPr-amd. As first prepared, its Ni atom was bonded to one O and one OH of the face's own", "molecules": ["Ni(iPr-amd)₂, bis(N,N'-diisopropylacetamidinato)nickel", "N₂H₄, hydrazine", "HiPr-amd, N,N'-diisopropylacetamidine"], "series": [{"series": "on α-cristobalite SiO₂(101) with 4.9 single silanols per nm²: first M(iPr-amd)₂ binds at O–H and loses iPr-amd as HiPr-amd; and in this step N₂H₄ replaces the grafted group's iPr-amd with NHNH₂, releasing HiPr-amd", "what_changes": "the central atom M", "here": "Ni"}, {"series": "on α-cristobalite SiO₂(101) with 4.9 single silanols per nm²: first NiL₂ binds at O–H and loses L as HL; and in this step N₂H₄ replaces the grafted group's L with NHNH₂, releasing HL", "what_changes": "the ligand L", "here": "iPr-amd"}, {"series": "on α-cristobalite SiO₂(101) with 4.9 single silanols per nm²: first Ni(iPr-amd)₂ binds at O–H and loses iPr-amd as HiPr-amd; and in this step HY replaces the grafted group's iPr-amd with Y, releasing HiPr-amd", "what_changes": "the molecule HY", "here": "N₂H₄"}], "method": {"slab": "The slab was cut from the bulk crystal, with two sheets of tetrahedra. Its lowest layers are held at the bulk's places, and their cut bonds are capped with H. Its top was annealed with the learned potential PET-MAD-S 1.6, and r²SCAN+rVV10 then chose among several forms. The cell has r²SCAN+rVV10's own lattice constants. For this record DFT relaxed all but the 40 held atoms of the slab's 139 (NiSi₃₂C₈H₃₂N₂O₆₄), in a periodic cell of 12.86 by 12.86 Å at 99° (1.63 nm²) that is 27.5 Å high.", "dft": "Plane-wave PAW DFT in our DFT code, with a cutoff of 540 eV (around which the plane waves fade out), the Γ point alone, Gaussian smearing of 0.01 eV and a dipole correction. Each gas is one molecule in a box, at the same cutoff. Structures were converged on r²SCAN+rVV10's own forces, to 0.03 eV/Å unless a doubt says otherwise, by our optimiser, in which a learned potential only chooses the next point. Each energy is then a single point with a search for lower electronic states, magnetic ones included. The values in HSE06-D3(BJ), rev-vdW-DF2, RPBE and ωB97M-V are such single points on r²SCAN+rVV10's structures, and not those methods' own minima or saddles. RPBE has no dispersion term, so can put a state that dispersion binds, as it does a large adsorbed molecule, far too high.", "search": "Paths were searched with the potential PET-MAD (PET-MAD-S 1.6, learned from r²SCAN without spin), with D3(BJ) added. From 6 choices of reacting atoms it relaxed 224 poses with the bonds half made, tried to climb from 32 of them to saddles, and drove the bonds from 20 other starts, and found 28 paths, repeats included. The choices were of these sorts: at the grafted Ni, with the molecule's hydrogen going straight to the iPr-amd; at the grafted Ni, with the molecule's proton passed on by an OH bonded to one Si; at the grafted Ni, with the molecule's proton passed on by an OH bonded to one Ni and one Si. A second learned potential made 177 further searches for saddles and relaxed 200 poses of the adsorbed gas. The path that is given began as the second potential's proposal. 7 of the lowest paths were then tried in DFT. The record gives one that runs downhill from the gas if there is one, and otherwise the lowest, preferring those without side reactions. Each saddle has a negative curvature in DFT, and was followed down on both sides. A lower path, or another reaction altogether, may exist. Any barrier between the gas and the path's start wasn't searched for in DFT.", "zero_point_terms": "They are harmonic, from the vibrations of 17 atoms at and around the reacting bonds, with all the others held. Each is for r²SCAN+rVV10's own states, and needn't suit a method whose value is between others. None is given for a value whose free molecule isn't wholly among those atoms.", "warnings": "The optimiser's points go through the program's interface for dynamics, which can warn of a trajectory's energy whenever the search jumps to an unrelated structure. A real change of electronic state at a given structure shows against its single point, and is then listed as a doubt."}, "known_errors": ["This sort of step missed our check against measurements. Against 4 measured apparent activation energies, of silanes with silica's OH and of water with Al–CH₃, with zero-point terms added, r²SCAN+rVV10 was off by 0.27 eV on average (31% of their mean size), and too low in 2. On the same structures the error was 0.26 eV (30%) in HSE06-D3(BJ), 0.28 eV (33%) in rev-vdW-DF2, 0.48 eV (56%) in RPBE. Of 5 differences over 0.3 eV between those cases, r²SCAN+rVV10 had the right sign in 3, and was off by 0.45 eV (55%) on average. One reference was measured in supercritical CO₂, and one is our slope through two measured rates. No barrier of a metal precursor, or on a nitride, was checked. As a rough test of energies, one molecule's ligand exchanges in r²SCAN+rVV10 released this share of a whole cycle's measured heat, which includes the film's condensation: 72% for Al₂O₃.", "In 97 random steps of this kind, searched with one potential, a second search with twice the tries found a path more than 0.1 eV lower, or one with no barrier, in 16, where barriers averaged 0.9 eV. Three slower ones hadn't ended, and neither search can find a mechanism that wasn't among its routes.", "On our structures, mostly of non-metals, VASP's single points repeated 133 of r²SCAN+rVV10's barriers to 0.008 eV on average (1% of their mean size), and 159 reaction energies to 0.012 eV (1%). A finer k-mesh moved such values by under 0.01 eV on average (under 1%), and by 0.17 eV at most.", "Energies are electronic ones, extrapolated to no smearing, with no zero-point, thermal or entropy terms and no spin–orbit coupling. They hold for this slab and coverage, and the slab's size wasn't varied for this case."], "doubts": ["Some of these results are doubtful; see the notes after them."], "reacting_bonds": {"site_and_mechanism": "at the grafted Ni, with the molecule's hydrogen going straight to the iPr-amd", "bonds_to_form": ["H142–N116", "Ni112–N140"], "bonds_to_break": ["N140–H142"], "bonds_free_to_break_or_stay": ["Ni112–N116", "Ni112–N119"]}, "outcome": "One saddle was found on the path. The path's largest rise is from the adsorbed complex to the products apart.", "values": [{"quantity": "barrier", "definition": "The energy of the saddle less that of the adsorbed complex. The path itself starts 0.77 eV above the latter, and no barrier between those two was calculated.", "eV": {"r²SCAN+rVV10": 0.95, "HSE06-D3(BJ)": 0.95, "rev-vdW-DF2": 0.82, "RPBE": 0.56, "ωB97M-V": 1.14}, "agreement": "The slab's 4 methods with dispersion span 0.32 eV, or 34% of r²SCAN+rVV10's value.", "zero_point_term_to_add_eV": {"r²SCAN+rVV10": -0.14}}, {"quantity": "saddle's energy from the gas", "definition": "The energy of the saddle less that of the reactants apart. It's negative where the saddle lies below the gas's level.", "eV": {"r²SCAN+rVV10": -0.42, "HSE06-D3(BJ)": -0.03, "rev-vdW-DF2": -0.97, "RPBE": -0.23, "ωB97M-V": 0.03}, "agreement": "The slab's 4 methods with dispersion lie on both sides of zero, and span 1.00 eV, or 238% of r²SCAN+rVV10's value. RPBE, without dispersion, has the same sign as r²SCAN+rVV10.", "zero_point_term_to_add_eV": {"r²SCAN+rVV10": -0.02}}, {"quantity": "reverse barrier", "definition": "The energy of the saddle less that of the path's end.", "eV": {"r²SCAN+rVV10": 0.17, "HSE06-D3(BJ)": 0.09, "rev-vdW-DF2": 0.21, "RPBE": 0.23, "ωB97M-V": 0.16}, "agreement": "The slab's 4 methods with dispersion span 0.12 eV, or 71% of r²SCAN+rVV10's value.", "zero_point_term_to_add_eV": {"r²SCAN+rVV10": -0.11}}, {"quantity": "largest rise", "definition": "Each method's own largest rise from one state to a later one, between the reactants and the products, among the states that it calculated. In r²SCAN+rVV10 it's from the adsorbed complex to the products apart.", "eV": {"r²SCAN+rVV10": 2.69, "HSE06-D3(BJ)": 2.57, "rev-vdW-DF2": 2.4, "RPBE": 0.82, "ωB97M-V": 2.79}, "agreement": "The slab's 4 methods with dispersion span 0.39 eV, or 14% of r²SCAN+rVV10's value."}, {"quantity": "adsorption energy", "definition": "The energy of the adsorbed complex less that of the reactants apart. It's negative where the gas binds, before it reacts. Only places near the reacting sites were searched.", "eV": {"r²SCAN+rVV10": -1.36, "HSE06-D3(BJ)": -0.98, "rev-vdW-DF2": -1.79, "RPBE": -0.79, "ωB97M-V": -1.11}, "agreement": "The slab's 4 methods with dispersion agree on the sign, and span 0.81 eV, or 60% of r²SCAN+rVV10's value. RPBE, without dispersion, has the same sign as r²SCAN+rVV10.", "zero_point_term_to_add_eV": {"r²SCAN+rVV10": 0.12}}, {"quantity": "reaction energy", "definition": "The energy of the products apart less that of the reactants apart. It's negative where the step releases energy. The surface after was relaxed from this path's end, and may not be in its lowest form.", "eV": {"r²SCAN+rVV10": 1.32, "HSE06-D3(BJ)": 1.59, "rev-vdW-DF2": 0.61, "RPBE": 0.03, "ωB97M-V": 1.67}, "agreement": "The slab's 4 methods with dispersion agree on the sign, and span 1.06 eV, or 80% of r²SCAN+rVV10's value."}, {"quantity": "reaction energy to the lowest product found", "definition": "The same equation's energy, to the lowest product of a separate search over sites and conformers, which a learned potential proposed and DFT relaxed. No path to that product was calculated. This case's series take this value. Its route or site, before it relaxed: at the grafted Ni, with the molecule's hydrogen going straight to the iPr-amd. In it Ni112 is bonded to N140, O105, N141 and O98; N140 is bonded to H143, N141 and Ni112.", "eV": {"r²SCAN+rVV10": 0.55, "HSE06-D3(BJ)": 0.82, "rev-vdW-DF2": -0.12, "RPBE": -0.43, "ωB97M-V": 0.81}, "agreement": "The slab's 4 methods with dispersion disagree on the sign, and span 0.94 eV, or 171% of r²SCAN+rVV10's value. RPBE, without dispersion, has the opposite sign to r²SCAN+rVV10."}, {"quantity": "reaction energy before anything leaves", "definition": "The energy of the path's end less that of the reactants apart.", "eV": {"r²SCAN+rVV10": -0.58, "HSE06-D3(BJ)": -0.13, "rev-vdW-DF2": -1.18, "RPBE": -0.46, "ωB97M-V": -0.13}, "agreement": "The slab's 4 methods with dispersion agree on the sign, and span 1.05 eV, or 181% of r²SCAN+rVV10's value. RPBE, without dispersion, has the same sign as r²SCAN+rVV10.", "zero_point_term_to_add_eV": {"r²SCAN+rVV10": 0.1}}, {"quantity": "desorption energy of what leaves", "definition": "The energy of the products apart less that of the path's end. It includes the surface's relaxation afterwards, and no barrier to it was searched for.", "eV": {"r²SCAN+rVV10": 1.91, "HSE06-D3(BJ)": 1.71, "rev-vdW-DF2": 1.79, "RPBE": 0.49, "ωB97M-V": 1.8}, "agreement": "The slab's 4 methods with dispersion agree on the sign, and span 0.20 eV, or 10% of r²SCAN+rVV10's value. RPBE, without dispersion, has the same sign as r²SCAN+rVV10."}], "rate_constants": {"about": "log₁₀ of rates in s⁻¹ over one saddle at one site, by harmonic transition-state theory. Each takes its method's energies, and r²SCAN+rVV10's quantum vibrations of the atoms that the zero-point terms cover, with those under 50 cm⁻¹ raised to that. The spread is that of the methods with dispersion. It isn't the whole error, since tunnelling, other paths, anharmonic motion and the other atoms' entropy are left out. None is given where a barrier is too low for the theory, or from a molecule that the method binds by under 3kT. They haven't been checked against measurements, and aren't rates of growth or etching.", "tables": [{"of": "From the gas over the saddle. It's for a free site and an ideal gas at 1 Torr, and holds while adsorbed molecules mostly desorb again. None is given where they would mostly fill the site. The products lie above this saddle, so the whole step can be far slower.", "rates": [{"celsius": 100, "log10_per_second": {"r²SCAN+rVV10": null, "HSE06-D3(BJ)": 1.6, "rev-vdW-DF2": null, "RPBE": 4.2, "ωB97M-V": null}}, {"celsius": 200, "log10_per_second": {"r²SCAN+rVV10": null, "HSE06-D3(BJ)": 1.4, "rev-vdW-DF2": null, "RPBE": 3.5, "ωB97M-V": 0.7}}, {"celsius": 300, "log10_per_second": {"r²SCAN+rVV10": 4.7, "HSE06-D3(BJ)": 1.4, "rev-vdW-DF2": null, "RPBE": 3.1, "ωB97M-V": 0.8}}, {"celsius": 400, "log10_per_second": {"r²SCAN+rVV10": 4.2, "HSE06-D3(BJ)": 1.3, "rev-vdW-DF2": null, "RPBE": 2.8, "ωB97M-V": 0.9}}]}, {"of": "From the adsorbed complex over the saddle. The molecule can desorb instead, so this doesn't rank gases by how readily they react. The products lie above this saddle, so the whole step can be far slower.", "rates": [{"celsius": 100, "log10_per_second": {"r²SCAN+rVV10": 1.8, "HSE06-D3(BJ)": 1.8, "rev-vdW-DF2": 3.6, "RPBE": 7.0, "ωB97M-V": -0.9}, "spread_in_decades": 4.5}, {"celsius": 200, "log10_per_second": {"r²SCAN+rVV10": 4.2, "HSE06-D3(BJ)": 4.1, "rev-vdW-DF2": 5.5, "RPBE": 8.3, "ωB97M-V": 2.0}, "spread_in_decades": 3.5}, {"celsius": 300, "log10_per_second": {"r²SCAN+rVV10": 5.7, "HSE06-D3(BJ)": 5.7, "rev-vdW-DF2": 6.8, "RPBE": 9.1, "ωB97M-V": 3.9}, "spread_in_decades": 2.9}, {"celsius": 400, "log10_per_second": {"r²SCAN+rVV10": 6.8, "HSE06-D3(BJ)": 6.8, "rev-vdW-DF2": 7.8, "RPBE": 9.7, "ωB97M-V": 5.3}, "spread_in_decades": 2.5}]}, {"of": "Backwards from the path's end over the saddle. The molecule can desorb instead, so this doesn't rank gases by how readily they react.", "rates": [{"celsius": 100, "log10_per_second": {"r²SCAN+rVV10": 11.9, "HSE06-D3(BJ)": null, "rev-vdW-DF2": 11.3, "RPBE": 11.1, "ωB97M-V": null}}, {"celsius": 200, "log10_per_second": {"r²SCAN+rVV10": null, "HSE06-D3(BJ)": null, "rev-vdW-DF2": 11.7, "RPBE": 11.5, "ωB97M-V": null}}, {"celsius": 300, "log10_per_second": {"r²SCAN+rVV10": null, "HSE06-D3(BJ)": null, "rev-vdW-DF2": 11.9, "RPBE": 11.7, "ωB97M-V": null}}, {"celsius": 400, "log10_per_second": {"r²SCAN+rVV10": null, "HSE06-D3(BJ)": null, "rev-vdW-DF2": 12.0, "RPBE": 11.9, "ωB97M-V": null}}]}]}, "notes": ["HSE06-D3(BJ)'s values are less sure, since the program warned of the surface before the step and the saddle (dispersion reference change)."], "states": {"about": "All of these are r²SCAN+rVV10's, unless a key names another method. An atom's number is its place in the cell, and a bonded neighbour is any atom within about 1.3 times the sum of the covalent radii, which at a saddle can be a mere contact. Energies count from the surface before the step, with any arriving gas far away. An imaginary wavenumber is from DFT's curvature along a direction that the optimiser's model gave, so its size is a lower limit. Stiff vibrations are the harmonic ones above 1300 cm⁻¹, of the atoms around the reacting bonds alone. Atoms' moments are Hirshfeld's. A slab's gap and edges are those of the whole thin slab at its k-points, surface states and underside included, so they aren't the material's own. Where a molecule has no bound empty level, its LUMO is a state of its box. The dipole is the whole cell's, and is positive where its positive end is on top.", "in_order": [{"state": "the surface before the step", "is": "a minimum", "lengths_Å": {"Ni112–N116": 2.04, "Ni112–N119": 1.97}, "stiff_vibrations_per_cm": [1314, 1332, 1366, 1571, 2963, 2975, 3654], "bonded_neighbours_Å": {"Ni112": "O105 1.86, O98 2.12, N119 1.97, N116 2.04", "N116": "C117 1.37, C114 1.47, Ni112 2.04", "N119": "C117 1.31, C120 1.46, Ni112 1.97"}, "bader_charges_e": {"Ni112": 1.2, "N116": -1.2, "N119": -1.3}, "moments_muB": {"cell": 2.0, "Ni112": 1.66, "N116": 0.11}, "gap_eV": {"r²SCAN+rVV10": 1.93, "HSE06-D3(BJ)": 3.84}, "band_edges_from_the_vacuum_eV": {"r²SCAN+rVV10": {"highest_filled": -5.17, "lowest_empty": -3.23}, "HSE06-D3(BJ)": {"highest_filled": -5.87, "lowest_empty": -2.03}}, "dipole_e_Å": 0.63}, {"state": "the arriving gas", "is": "a molecule of N₂H₄", "lengths_Å": {"N140–H142": 1.02}, "stiff_vibrations_per_cm": [1304, 1337, 1673, 1687, 3441, 3454, 3547, 3553], "bonded_neighbours_Å": {"N140": "H143 1.01, H142 1.02, N141 1.43", "H142": "N140 1.02"}, "bader_charges_e": {"N140": -0.69, "H142": 0.33}, "homo_lumo_gap_eV": {"r²SCAN+rVV10": 5.77, "HSE06-D3(BJ)": 6.32}}, {"state": "the adsorbed complex", "is": "a minimum off the path, the lowest that was found with the gas whole, which may lie at another site", "energy_eV": -1.36, "lengths_Å": {"N140–H142": 1.01, "N140–Ni112": 1.9, "N141–Ni112": 2.73}, "bonded_neighbours_Å": {"Ni112": "O105 1.84, N119 1.90, N140 1.90, N116 1.92, C117 2.31", "N140": "H142 1.01, H143 1.02, N141 1.45, Ni112 1.90", "N141": "H144 1.02, H145 1.02, N140 1.45", "H142": "N140 1.01"}, "bader_charges_e": {"Ni112": 0.95, "N140": -0.71, "N141": -0.69, "H142": 0.4, "sum over the atoms from the gas": 0.18}, "gap_eV": {"r²SCAN+rVV10": 2.34, "HSE06-D3(BJ)": 4.6}, "dipole_e_Å": 0.76, "other_bonds_since_the_reactants": "O98–Ni112 parted"}, {"state": "the path's start", "is": "a minimum", "energy_eV": -0.59, "lengths_Å": {"H142–N116": 2.06, "Ni112–N140": 1.86, "N140–H142": 1.03, "Ni112–N116": 2.99, "Ni112–N119": 1.89}}, {"state": "the saddle", "is": "a saddle", "energy_eV": -0.42, "lengths_Å": {"H142–N116": 1.29, "Ni112–N140": 1.84, "N140–H142": 1.28, "Ni112–N116": 2.94, "Ni112–N119": 1.91}, "angles_deg": {"N140–H142–N116": 157, "Ni112–N116–H142": 47, "H142–N140–Ni112": 91, "N116–Ni112–N140": 58, "N119–Ni112–N140": 90}, "imaginary_wavenumber_per_cm": 1022, "bonded_neighbours_Å": {"Ni112": "N140 1.84, N119 1.91, O105 1.86, O98 2.09", "N116": "H142 1.29, C117 1.35, C114 1.46", "N119": "C117 1.33, C120 1.48, Ni112 1.91", "N140": "H143 1.02, H142 1.28, N141 1.42, Ni112 1.84", "H142": "N140 1.28, N116 1.29"}, "bader_charges_e": {"Ni112": 0.94, "N116": -1.26, "N119": -1.22, "N140": -0.71, "H142": 0.52}, "gap_eV": {"r²SCAN+rVV10": 2.14, "HSE06-D3(BJ)": 4.23}, "dipole_e_Å": 0.77}, {"state": "the path's end", "is": "a minimum", "energy_eV": -0.58, "lengths_Å": {"H142–N116": 1.04, "Ni112–N140": 1.84, "N140–H142": 1.85, "Ni112–N116": 2.95, "Ni112–N119": 1.92}, "bonded_neighbours_Å": {"Ni112": "N140 1.84, N119 1.92, O105 1.86, O98 2.17", "N116": "H142 1.04, C117 1.37, C114 1.47", "N119": "C117 1.31, C120 1.48, Ni112 1.92", "N140": "H143 1.02, N141 1.41, Ni112 1.84", "H142": "N116 1.04"}, "bader_charges_e": {"Ni112": 0.89, "N116": -1.22, "N119": -1.22, "N140": -0.67, "H142": 0.48}, "gap_eV": {"r²SCAN+rVV10": 2.11, "HSE06-D3(BJ)": 3.67}, "dipole_e_Å": 0.87}, {"state": "the surface after the step", "is": "a minimum", "lengths_Å": {"Ni112–N140": 1.77}, "stiff_vibrations_per_cm": [1492, 1666, 3437, 3454, 3561, 3673], "bonded_neighbours_Å": {"Ni112": "N140 1.77, O105 1.87, O98 2.05", "N140": "H143 1.02, N141 1.37, Ni112 1.77"}, "bader_charges_e": {"Ni112": 0.82, "N140": -0.61}, "moments_muB": {"cell": 0.0, "Ni112": 0.49, "N140": -0.31, "N141": -0.17}, "gap_eV": {"r²SCAN+rVV10": 1.47, "HSE06-D3(BJ)": 3.02}, "band_edges_from_the_vacuum_eV": {"r²SCAN+rVV10": {"highest_filled": -4.24, "lowest_empty": -2.77}, "HSE06-D3(BJ)": {"highest_filled": -5.27, "lowest_empty": -2.25}}, "dipole_e_Å": 0.45}, {"state": "the leaving gas", "is": "a molecule of C₈H₁₈N₂", "lengths_Å": {"H142–N116": 1.01}, "stiff_vibrations_per_cm": [1349, 1366, 1513, 1669, 2943, 3055, 3608], "bonded_neighbours_Å": {"N116": "H142 1.01, C117 1.37, C114 1.46", "N119": "C117 1.28, C120 1.45", "H142": "N116 1.01"}, "bader_charges_e": {"N116": -1.21, "N119": -1.26, "H142": 0.38}, "homo_lumo_gap_eV": {"r²SCAN+rVV10": 4.92, "HSE06-D3(BJ)": 5.2}}]}, "structures": {"about": "Positions in Å of the reacting groups and the atoms that hold them, with the vacuum along +z. The slab is periodic in its plane, so two bonded atoms may be printed a cell apart. The minima and saddles are r²SCAN+rVV10's.", "the path's start": "O98 1.57 11.50 13.71; O105 4.52 11.37 14.08; Ni112 3.00 11.76 15.11; C113 2.07 16.65 16.21; C114 1.93 15.49 17.18; C115 3.06 15.54 18.22; N116 1.98 14.23 16.45; C117 1.35 13.16 16.93; C118 0.39 13.28 18.09; N119 1.58 11.97 16.35; C120 0.77 10.78 16.66; C121 -0.63 10.87 16.04; C122 1.48 9.51 16.22; H123 2.15 17.60 16.74; H124 2.97 16.53 15.60; H125 1.22 16.72 15.53; H126 0.98 15.62 17.71; H127 3.01 14.69 18.90; H128 4.03 15.51 17.71; H129 3.02 16.45 18.81; H130 -0.03 12.33 18.41; H131 0.89 13.75 18.94; H132 -0.44 13.94 17.81; H133 0.65 10.71 17.75; H134 -1.23 10.01 16.34; H135 -0.56 10.86 14.95; H136 -1.15 11.78 16.33; H137 1.57 9.45 15.14; H138 2.48 9.43 16.66; H139 0.90 8.64 16.54; N140 4.18 12.37 16.41; N141 4.40 11.62 17.62; H142 3.79 13.29 16.66; H143 5.09 12.49 15.96; H144 4.80 10.73 17.33; H145 3.47 11.40 17.97", "the saddle": "O98 1.61 11.33 13.80; O105 4.57 11.26 14.00; Ni112 3.17 11.74 15.13; C113 3.55 16.52 16.23; C114 2.82 15.58 17.17; C115 3.61 15.40 18.47; N116 2.65 14.29 16.50; C117 1.70 13.41 16.86; C118 0.58 13.86 17.77; N119 1.77 12.19 16.35; C120 0.84 11.14 16.82; C121 -0.51 11.15 16.09; C122 1.51 9.77 16.69; H123 3.74 17.49 16.71; H124 4.52 16.10 15.94; H125 2.98 16.70 15.32; H126 1.84 16.02 17.40; H127 3.11 14.72 19.16; H128 4.59 14.99 18.25; H129 3.74 16.36 18.98; H130 -0.17 13.10 17.94; H131 0.97 14.19 18.73; H132 0.09 14.72 17.31; H133 0.66 11.30 17.88; H134 -1.23 10.54 16.63; H135 -0.42 10.74 15.09; H136 -0.92 12.16 16.01; H137 1.71 9.52 15.64; H138 2.45 9.73 17.24; H139 0.84 9.00 17.09; N140 4.41 12.50 16.25; N141 4.67 11.95 17.54; H142 3.71 13.57 16.34; H143 5.30 12.54 15.76; H144 4.89 10.96 17.44; H145 3.80 12.00 18.06", "the path's end": "O98 1.61 11.35 13.79; O105 4.60 11.19 13.98; Ni112 3.26 11.64 15.18; C113 3.78 16.40 16.20; C114 2.98 15.51 17.14; C115 3.74 15.23 18.43; N116 2.69 14.25 16.42; C117 1.75 13.34 16.84; C118 0.63 13.86 17.69; N119 1.86 12.12 16.40; C120 0.88 11.09 16.84; C121 -0.46 11.17 16.09; C122 1.49 9.71 16.70; H123 4.03 17.34 16.70; H124 4.71 15.91 15.91; H125 3.22 16.63 15.29; H126 2.02 16.00 17.36; H127 3.18 14.58 19.10; H128 4.69 14.73 18.20; H129 3.96 16.16 18.95; H130 -0.08 13.09 17.96; H131 1.01 14.33 18.59; H132 0.10 14.63 17.12; H133 0.68 11.25 17.91; H134 -1.21 10.59 16.62; H135 -0.37 10.76 15.09; H136 -0.83 12.20 16.01; H137 1.70 9.48 15.65; H138 2.42 9.63 17.27; H139 0.79 8.96 17.07; N140 4.58 12.21 16.32; N141 4.64 11.66 17.62; H142 3.56 13.75 16.17; H143 5.44 11.93 15.86; H144 4.67 10.64 17.62; H145 3.81 11.94 18.13"}, "notes_on_the_results": {"doubts": ["As the surface before the step was relaxed, Ni112–N116 formed, so it may differ from its description.", "The path was built on another form of the surface, to which the potential relaxed it. In DFT that lies 0.19 eV above the prepared one, whose place it takes as the reference.", "The search met a form of the surface 0.21 eV below the one that it began from, and energies count from the lower. A state that doesn't share that form may be too high by about as much.", "The path's start lies 0.77 eV above the adsorbed complex. No path up to it was converged, so a higher saddle may lie there. Or a much easier way may start from that complex.", "The program warned of the lowest product in HSE06-D3(BJ) (dispersion reference change).", "The total spin changes between the reactants apart and the path's start. The crossing between the spin states wasn't calculated, and may lie higher or slow the step.", "The total spin changes between the reactants apart and the adsorbed complex. The crossing between the spin states wasn't calculated, and may lie higher or slow the step.", "The path starts where Ni112–N116 parted already. No path up to there was converged, so a higher saddle may come first.", "This path's product lies 0.8 eV above the lowest that was found in r²SCAN+rVV10, so the rise to it is this path's alone, and the step's may be far lower."]}, "run_times": ["search for the lowest product with the learned potential PET-MAD and D3(BJ), 2 runs (145 to 167 atoms): 828 to 1,120 s each on 16 vCPUs (AMD EPYC).", "first guesses at the step's saddles with the learned potential PET-MAD and D3(BJ), 2 runs (145 to 167 atoms): 682 to 826 s each on 16 vCPUs (AMD EPYC, Intel Xeon).", "relaxations with a learned potential, and not DFT, 3 runs (117 to 145 atoms): 24 to 71 s each on one shared H100.", "checks of the proposed structures with the learned potential PET-MAD and D3(BJ), 3 runs (145 to 167 atoms): 421 to 4,581 s each on 8 vCPUs (Intel Xeon).", "r²SCAN+rVV10 relaxation in our DFT code, with the learned potential PET-MAD choosing the steps, 22 runs (112 to 145 atoms): 32 to 1,033 s each on 16 vCPUs (AMD EPYC, Intel Xeon).", "r²SCAN+rVV10 single point in our DFT code, with a search for lower electronic states, 21 runs (112 to 145 atoms): 43 to 549 s each on 16 vCPUs (AMD EPYC, Intel Xeon, Intel Xeon 6975P-C).", "r²SCAN+rVV10 relaxation of a molecule in our DFT code, with the learned potential PET-MAD choosing the steps (55 atoms): 195 s on 16 vCPUs (AMD EPYC).", "r²SCAN+rVV10 single point of a molecule in our DFT code, with a search for lower electronic states (55 atoms): 67 s on 16 vCPUs (AMD EPYC).", "search for the step's paths with the learned potential PET-MAD and D3(BJ) (145 atoms): 8,717 s on 16 vCPUs (Intel Xeon).", "searches for saddles and their ends with a learned potential, and not DFT, 3 runs (145 atoms): 52 to 757 s each on one shared H100.", "turning groups about their bonds, with no energies: 3 s on 4 vCPUs (Intel Xeon).", "r²SCAN+rVV10 relaxation of a molecule in our DFT code, with the learned potential PET-MAD choosing the steps, 3 runs (6 to 28 atoms): 19 to 68 s each on 8 vCPUs (AMD EPYC, Intel Xeon).", "r²SCAN+rVV10 single point of a molecule in our DFT code, with a search for lower electronic states, 3 runs (6 to 28 atoms): 15 to 57 s each on 8 vCPUs (AMD EPYC).", "r²SCAN+rVV10 search for saddles and their ends in our DFT code, with the learned potential PET-MAD choosing the steps, 3 runs (145 atoms): 3,112 to 6,707 s each on 16 vCPUs (AMD EPYC, Intel Xeon).", "rev-vdW-DF2 single point in our DFT code, with a search for lower electronic states, 2 runs (117 to 139 atoms): 111 to 116 s each on 16 vCPUs (AMD EPYC, Intel Xeon).", "RPBE single point in our DFT code, with a search for lower electronic states, 2 runs (117 to 139 atoms): 86 to 93 s each on 16 vCPUs (AMD EPYC 9755, Intel Xeon).", "HSE06-D3(BJ) single point in our DFT code, with a search for lower electronic states, 2 runs (117 to 139 atoms): 21 s each on one H100.", "ωB97M-V single point in our DFT code, with a search for lower electronic states, 2 runs (117 to 139 atoms): 60 s each on one H100.", "rev-vdW-DF2 single point of a molecule in our DFT code, with a search for lower electronic states, 2 runs (6 to 28 atoms): 17 to 62 s each on 8 vCPUs (AMD EPYC, Intel Xeon).", "RPBE single point of a molecule in our DFT code, with a search for lower electronic states, 2 runs (6 to 28 atoms): 12 to 24 s each on 8 vCPUs (AMD EPYC, Intel Xeon).", "HSE06-D3(BJ) single point of a molecule in our DFT code, with a search for lower electronic states (6 atoms): 21 s on 8 vCPUs (AMD EPYC).", "ωB97M-V single point of a molecule in our DFT code, with a search for lower electronic states (6 atoms): 62 s on 8 vCPUs (AMD EPYC).", "HSE06-D3(BJ) single point of a molecule in our DFT code, with a search for lower electronic states (28 atoms): 18 s on one H100.", "ωB97M-V single point of a molecule in our DFT code, with a search for lower electronic states (28 atoms): 17 s on one H100.", "rev-vdW-DF2 single points on 4 structures in our DFT code, with a search for lower electronic states (145 atoms): 1,287 s on 16 vCPUs (AMD EPYC).", "RPBE single points on 4 structures in our DFT code, with a search for lower electronic states (145 atoms): 269 s on 16 vCPUs (Intel Xeon).", "HSE06-D3(BJ) single points on 4 structures in our DFT code, with a search for lower electronic states (145 atoms): 140 s on one H100.", "ωB97M-V single points on 4 structures in our DFT code, with a search for lower electronic states (145 atoms): 319 s on one H100.", "r²SCAN+rVV10 force constants by finite differences in our DFT code, 5 runs (117 to 145 atoms): 1,103 to 6,373 s each on 16 vCPUs (AMD EPYC, Intel Xeon).", "r²SCAN+rVV10 force constants by finite differences in our DFT code, 2 runs (6 to 28 atoms): 100 to 804 s each on 8 vCPUs (AMD EPYC, AMD EPYC 9755)."]}